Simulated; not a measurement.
{"formula": "SrHfO3", "space_group": "Pm-3m", "property": "surface energy and band edges", "of": {"face": "(1 0 0)", "terminations": ["HfO2, with SrO at 2.06 Å beneath it as cut", "SrO, with HfO2 at 2.06 Å beneath it as cut"]}, "method": {"name": "r²SCAN on a slab, with HSE06 for the band edges that are marked so", "program": "dft", "known_error": "In our tests on ten faces, ionisation energies were on average 0.4 eV off in HSE06 and 0.8 in r²SCAN, and up to 1.1 and 1.7 too low (MgO), and seven faces' affinities 0.3 and 0.4 eV off on average, and up to 0.9 and 1.2; the surface energy is untested."}, "notes": ["The band edges are the crystal's own, and leave out the face's states in the gap, which either side may hold.", "The cut breaks 23.6 Sr–O (2.91 Å) and 5.9 Hf–O (2.06 Å) bonds per nm², for the two new faces together.", "The slab's two sides differ, so its energy and stress are their means, and any pair of numbers is in the order of the terminations.", "The slab is bare and stoichiometric. A learned potential (PET-OMat) chose its cut and starting positions, from which r²SCAN relaxed it, with its middle held. A reconstruction may have been missed.", "The values leave out spin–orbit coupling.", "The remaining notes are on the crystal's structure and ground state.", "The gap in r²SCAN is typically 20 to 30% too narrow, by our tests."], "caution": "Some of these results are doubtful; see the notes after them.", "values": {"mean_surface_energy_J_per_m2": 1.25, "ionisation_energy_eV": [5.24, 4.73], "electron_affinity_eV": [0.87, 0.36], "ionisation_energy_hse06_eV": [5.78, 5.39], "electron_affinity_hse06_eV": [0.42, 0.03], "filled_surface_states_above_valence_top_eV": 0.39, "empty_surface_states_below_conduction_bottom_eV": 0.43, "mean_tensile_surface_stress_averaged_over_directions_N_per_m": 1.5, "outer_atoms_move_out_from_slab_middle_A": [{"Hf": -0.12, "O": -0.1}, {"Sr": -0.27, "O": 0.01}]}, "structure": {"cell": {"a": 4.118}, "sites": [["Sr", "1a", 0, 0, 0], ["Hf", "1b", 0.5, 0.5, 0.5], ["O", "3c", 0, 0.5, 0.5]], "relaxed_in": "r²SCAN", "starting_structure": "a calculated one from the Materials Project", "slab": {"atoms": 30, "thickness_A": 24.7, "surface_cell": {"a": 4.12, "b": 4.12, "gamma": 90.0}}}, "ground_state": {"method": "r²SCAN", "program": "dft", "energy_above_hull_meV_per_atom": 39, "magnetic_order": "none"}, "notes_on_the_results": {"notes": ["The lowest of the face's empty states lies only 0.79 eV under the lower of the two vacuum levels. If it's on that side, it may reach well outside the face.", "The remaining notes are on the crystal's structure and ground state.", "The crystal lies 39 meV per atom above another structure of this formula, one from the Materials Project in space group Pnma."]}, "run_times": {"this_property": ["The learned potential PET-OMat, first guess at the structure, which DFT may not use (5 atoms): 21 s on 4 vCPUs (AMD EPYC).", "The learned potential PET-OMat, screening and relaxations of candidate slabs, 3 runs (at most 128 atoms): from 54 s (1 face) to 4.0 min (7 faces) on 16 vCPUs (AMD EPYC), summing to 6.2 min.", "r²SCAN single point, 12 runs: from 6 s (5 atoms, 150 k-points) to 60 s (30 atoms, 15 k-points, cell with vacuum) on 4 vCPUs (AMD EPYC), summing to 4.5 min.", "r²SCAN single point, 9 runs (cell with vacuum): from 19 s (50 atoms, 12 k-points) to 71 s (90 atoms, 9 k-points) on 16 vCPUs, summing to 5.8 min.", "r²SCAN relaxation in a fixed cell (20 atoms, 16 k-points, cell with vacuum, 6 steps): 24 s on 4 vCPUs (AMD EPYC).", "r²SCAN relaxation in a fixed cell, 9 runs (cell with vacuum): from 15 s (30 atoms, 16 k-points, 5 steps) to 1.7 min (90 atoms, 4 k-points, 7 steps) on 16 vCPUs (AMD EPYC), summing to 6.8 min.", "r²SCAN single point with band energies, 5 runs (cell with vacuum): from 15 s (30 atoms, 25 k-points, bands at 23 k-points) to 2.3 min (90 atoms, 9 k-points, bands at 14 k-points) on 16 vCPUs (AMD EPYC), summing to 5.6 min.", "r²SCAN single point with band energies (5 atoms, 5×5×5 k-mesh, bands at 1 k-point): 5 s on 4 vCPUs (AMD EPYC).", "HSE06 single point with band energies (5 atoms, 5×5×5 k-mesh, bands at 1 k-point): 6 s on 16 vCPUs (AMD EPYC).", "HSE06 single point, 3 runs (cell with vacuum): from 30 s (20 atoms, 9 k-points) to 10 min (50 atoms, 6 k-points) on 16 vCPUs (AMD EPYC), summing to 15 min.", "HSE06 single point (60 atoms, 4 k-points, cell with vacuum): 20 min on 32 vCPUs (AMD EPYC).", "Together these used 22 vCPU-hours.", "These runs were for 5 cuts of its faces together."]}}